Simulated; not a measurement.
{"fragment": "CH2", "formula": "CH2", "covered_by": "CH3*, 8 in the cell, or 7.9 a nm²", "face": "Rh(111)", "about": "Part of a network of reactions for the thermal atomic layer deposition of Rh on itself. The slab was cut from the crystal at rev-vdW-DF2's lattice (a = 3.811 Å), and is 6.6 Å thick, with its lowest 50% of atoms held. In rev-vdW-DF2's tests of this slab with Cl, CO and an adatom, a finer k-mesh than the energies' moved an energy of adsorption by up to 0.01 eV (0.6%), a wider cell (where the site was the same) by 0.04 eV (2.1%), and more held layers by 0.06 eV (3.0%), where the percentages are of those energies' mean size. The clean slab has no moment in rev-vdW-DF2, but r²SCAN+rVV10 has a magnetic state that is 3 meV an atom lower, which isn't used.", "method": "Plane-wave PAW DFT in our DFT code. rev-vdW-DF2 made the structures and vibrations, from starts that learned potentials proposed, and r²SCAN+rVV10, optB88-vdW and RPBE are single points on those structures. optB88-vdW is close kin to rev-vdW-DF2, so their agreement shows little. RPBE has no dispersion, so it binds large fragments too weakly, to the slab and to each other. A star marks what is adsorbed. Energies are electronic, with no zero-point energy unless they say so. PET-MAD ran with D3 dispersion. The slab is Rh64, with its lowest 32 atoms held, in a cell of 1.01 nm² by 22.5 Å, with a dipole correction. Its k-mesh is 2×2 shifted for structures and 3×3 shifted for energies, which are extrapolated from a Gaussian smearing of 0.2 eV. Each energy had a search for lower electronic states. rev-vdW-DF2's also tested for a magnet, and the other methods have spin only where it found one. In a bond or a structure the slab's atoms are marked (s) and the layer's (l), and z is from the slab's highest atom under the layer alone. Atoms count as bonded within 1.22 times the sum of their covalent radii plus 0.1 Å, and hollows of different stacking aren't told apart. Wavenumbers are with the slab held still, so by the reduced mass the stretch of a bond to one of its atoms is too low, by up to about half where that atom is much the lighter. The layer is held still too, so the stretch of a heavy atom's bond to one of its light atoms can be several times too low. The layer's copies are spectators, and whatever the equation names is added to them. Every structure has that same count, which stay whole on the slab but are arranged anew, and its energy is taken against the layer alone, as its own search arranged it, which needn't be the lowest way. What is added can squeeze the spectators into the rest of a small cell, which can cost more than on a wide face at this coverage. Only a metal atom that is added, bare or in a complex, may bond to spectators, and not if one of its ligands is their like. Any other bond to one counts as another species, and so as another step. Whether such a layer would form, or last at a process's temperature, isn't tested here.", "the_layer_alone_in_rev-vdW-DF2": {"copies_by_their_bonds": {"C to 1 Rh": 4, "C to 3 Rh": 4}}, "known_errors": ["Against 9 binding energies of H, O and small molecules on Ru, Rh and Ir, derived from measurements, the mean absolute error was 0.33 eV (29% of the mean size) in rev-vdW-DF2, 0.49 (43%) in r²SCAN+rVV10, 0.33 (29%) in optB88-vdW and 0.29 (25%) in RPBE. In rev-vdW-DF2, all of them were too strong. RPBE's error is mostly that of NH₃ and two alkanes, which it binds too weakly or not at all. In rev-vdW-DF2, 7 differences between them of over 0.2 eV (0.61 on average) were 25% off, and 100% had the right sign. So rev-vdW-DF2 missed our pass mark (0.2 eV and 25%, with differences under 50% off and 85% right in sign). Trends between faces are barely tested. No measured case had a halogen, a precursor or a large ligand, or was on Mo or a compound.", "That check is of clean faces. Among spectators only two values were checked, water's binding among O on Ru and CO's barrier to burning among O on Rh (with 0.44 of a layer, against the measured 0.5), and the mean absolute error was 0.18 eV (20% of the mean size) in rev-vdW-DF2, 0.33 (37%) in r²SCAN+rVV10, 0.18 (21%) in optB88-vdW and 0.27 (30%) in RPBE. These are too few for a pass.", "A lower arrangement may exist. A fragment that is no step's reactant has seldom had such a start.", "Of 161 random states and tops on covered faces, a search twice as long from another seed found one lower by over 0.1 eV for 29 (18%), by 1.12 eV at most, and only a higher one for 25. It found one for 1 of the 2 that had none.", "In 14 random cases with no spin in the narrower cells, VASP's r²SCAN+rVV10 gave the saddles' heights over their two ends within 0.008 eV of this program's on average (1.0% of their mean size), and 0.04 eV at worst."], "search": "The learned potential PET-MAD relaxed 72 starts, and then 32 changes to the lowest. Some were set aside, as a spectator broke up (22 starts); a spectator rose out of contact with the slab (1 start). Another learned potential relaxed the lowest again. DFT relaxed 5 of the proposed structures.", "reaction": "CH4(g) → CH2* + H2(g)", "its_energy_eV": {"covered": {"rev-vdW-DF2": 1.63, "r²SCAN+rVV10": 1.68, "optB88-vdW": 1.53, "RPBE": 2.22, "range": "0.69 eV, 39% of their mean size (0.15 eV without RPBE)", "signs": "agree"}, "clean": {"rev-vdW-DF2": 0.66, "r²SCAN+rVV10": 0.62, "optB88-vdW": 0.75, "RPBE": 1.19}}, "rise_from_the_clean_face_eV": {"rev-vdW-DF2": 0.96, "r²SCAN+rVV10": 1.06, "optB88-vdW": 0.78, "RPBE": 1.03, "range": "0.28 eV, 29% of their mean size (0.28 eV without RPBE)", "signs": "agree"}, "in_rev-vdW-DF2": {"bonded": "C to 3 Rh; H to 1 Rh", "bonded_on_the_clean_face": "C to 3 Rh; H to 1 Rh", "bonds_to_the_slab_Å": {"C1–Rh(s)": [2.0, 2.03, 2.15], "H3–Rh(s)": [1.82]}, "own_bonds_Å": {"C1–H2": 1.11, "C1–H3": 1.19}, "bader_charge_e": -0.27, "bader_charges_e": {"C1": -0.34, "H2": 0.06, "H3": 0.01}, "work_function_eV": {"the_layer_alone": 4.34, "with_it": 4.44}, "wavenumbers_cm-1": "297 418 503 536 660 841 1479 2111 2906", "to_the_nearest_spectators_Å": ["H3–H(l) 2.13", "C1–H(l) 2.48", "H2–H(l) 2.60"], "structure_Å": "C1 0.00 0.00 1.28; H2 0.29 0.43 2.26; H3 -0.94 -0.64 1.63; Rh(s) -1.40 -0.83 -0.13; Rh(s) 1.37 -0.89 0.11; Rh(s) -0.02 1.46 -0.12; H(l) -0.81 -2.65 2.32; H(l) -1.73 1.38 2.40; H(l) 0.61 3.01 2.43"}, "run_times": ["a search for a fragment's layers with the learned potential PET-MAD (120 atoms): 3,478 s on 16 vCPUs (AMD EPYC).", "anneals by molecular dynamics, and relaxations with a learned potential, and not DFT (96 atoms): 101 s on one shared H100.", "relaxations with a learned potential, and not DFT, 2 runs (96 to 99 atoms): 2 s each on one shared H100.", "rev-vdW-DF2 relaxation of a slab in our DFT code, 10 runs (96 to 99 atoms): 35 to 342 s each on 16 vCPUs (AMD EPYC, Intel Xeon).", "rev-vdW-DF2 single point on a slab in our DFT code, with a search for lower electronic states, 4 runs (96 to 99 atoms): 74 to 341 s each on 16 vCPUs (AMD EPYC, Intel Xeon).", "a search for a fragment's poses with the learned potential PET-MAD (67 atoms): 74 s on 16 vCPUs (AMD EPYC).", "a search for a fragment's poses among spectators with the learned potential PET-MAD (99 atoms): 610 s on 16 vCPUs (Intel Xeon).", "r²SCAN+rVV10 single point on a slab in our DFT code, with a search for lower electronic states, 2 runs (96 to 99 atoms): 121 to 170 s each on 16 vCPUs (AMD EPYC).", "optB88-vdW single point on a slab in our DFT code, with a search for lower electronic states, 2 runs (96 to 99 atoms): 52 to 66 s each on 16 vCPUs (AMD EPYC).", "RPBE single point on a slab in our DFT code, with a search for lower electronic states, 2 runs (96 to 99 atoms): 35 to 105 s each on 16 vCPUs (AMD EPYC, Intel Xeon).", "rev-vdW-DF2 force constants of an adsorbate by finite differences in our DFT code (99 atoms): 780 s on 16 vCPUs (Intel Xeon)."]}